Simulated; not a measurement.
{"title": "Infrared bands before and after a step. First ligand exchange, on α-cristobalite SiO₂(101) with 4.9 single silanols per nm²: SiH₂I₂ binds at O–H and loses I as HI", "sort": "first ligand exchange", "process": "Steps of this sort occur in a precursor's half-cycle of atomic layer deposition. These molecules and this surface are one of many combinations that were calculated for comparison, and need not be a working process.", "equation": "O–H* + SiH₂I₂ → O–SiH₂I* + HI", "notation": "A star marks what is bound to the surface.", "surface": "α-cristobalite SiO₂(101) with 4.9 single silanols per nm²", "molecules": ["SiH₂I₂, diiodosilane", "HI, hydrogen iodide"], "series": [{"series": "on several surfaces: SiH₂I₂ binds at X–H and loses I as HI", "what_changes": "the surface", "here": "α-cristobalite SiO₂(101) with 4.9 single silanols per nm²"}, {"series": "on α-cristobalite SiO₂(101) with 4.9 single silanols per nm²: SiH₂L₂ binds at O–H and loses L as HL", "what_changes": "the ligand L", "here": "I"}, {"series": "on α-cristobalite SiO₂(101) with 4.9 single silanols per nm²: a precursor of Si binds at O–H and loses I as HI", "what_changes": "the rest of the precursor", "here": "SiH₂I₂"}, {"series": "on α-cristobalite SiO₂(101) with 4.9 single silanols per nm²: SiH₂I₂ binds at O–H and loses L as HL", "what_changes": "which ligand L reacts", "here": "I"}], "method": {"structures": "The slab was cut from the bulk crystal, with two sheets of tetrahedra. Its lowest layers are held at the bulk's places, and their cut bonds are capped with H. Its top was annealed with the learned potential PET-MAD-S 1.6, and r²SCAN+rVV10 then chose among several forms. The cell has r²SCAN+rVV10's own lattice constants. A learned potential (or in a few steps a rule) proposed the step's product, and r²SCAN+rVV10 in our DFT code relaxed it and the surface before the step. Lower forms may exist. The periodic cell is 12.86 by 12.86 Å at 99°, with about 10 Å of vacuum along z. For this record each method relaxed all but the 40 held atoms again, in that same cell, by our quasi-Newton optimiser on VASP's forces, to 0.015 eV/Å unless a doubt says otherwise.", "dft": "Plane-wave PAW DFT in VASP 6.6.1, with a cutoff of 520 eV, the Γ point alone, Gaussian smearing of 0.01 eV, a dipole correction, and no spin unless a note says so. A value is r²SCAN+rVV10's unless it names another method.", "vibrations": "Each method's force constants are from central differences of its forces, at ±0.03 Å, or ±0.015 Å for an H on C, N, O, F or another H. Only the atoms whose positions are listed move: the added and the reacting groups, some other groups whose bond to H the step stretches, shortens or turns, and some of the atoms that hold them. The others are held in place, and atoms that a translation of the slab relates share their constants.", "bands": "A band gathers nearby modes with one assignment, and gives their summed intensity and their mean wavenumber, weighted by the intensities of r²SCAN+rVV10's modes. Another method's modes, and those with every moving H replaced by D, are matched by overlap, and left out where that is poor. Modes under 300 cm⁻¹ aren't given, nor the slab's own, nor most that are dark because like groups move out of phase. A band's coupling is the kinetic energy that the held neighbours would have as free masses, as a share of its own. It's stated from 4%, where the band is less sure, and the band is left out from 8%, or from 30% for a ligand's own motion. Some that are given still lie among the slab's own phonons, and would mix with them.", "assignments": "Our code makes the assignments, by each bond's share of the potential energy and the bends' kinetic energies. Shares are rough for bends, and for bonds in a ring or a bridge, so a name with a share under half is unsure too. “On” lists a group's bonded neighbours, and a dash says nothing of a bond's order. Symmetric and antisymmetric compare a bridge's bonds to like atoms, and otherwise the like bonds of the atom that is named first. A skeletal bend changes the directions of the named atom's bonds to heavy atoms. Its share is scaled down above 1100 cm⁻¹, where such motion is mostly recoil. A group is called hydrogen-bonded if its H points towards a C, N, O or F within 2.2 Å, and weakly so within 2.6 Å. Those limits are 2.3 and 2.9 Å for a heavier chalcogen or halogen, and 1.8 and 2.05 Å for a hydride. A force constant is the Cartesian one between the bond's two atoms, along the bond, and not a valence one.", "intensities": "An intensity is the usual double-harmonic one, per mole of cells, for only the named directions of the field. The normal one is from the slope of the whole cell's dipole, so it includes the slab's screening, and is that for a field in the vacuum. That slope is found from the forces in fields of ±0.1 V/Å in PBEsol, and otherwise from the displacements. The in-plane one sums both directions, from PBEsol's Born charges by perturbation theory, with no dipole correction. These are rough on so few k-points, and what their sum misses zero by is taken off the slab's own heavy atoms. ", "anharmonicity": "“With anharmonicity” is an estimate for stretches of H, which takes each bond as a Morse oscillator whose exponent is from DFT's forces at ±0.06 Å, with one exponent for all of a carbon's H. It's rough for hydrogen-bonded groups."}, "known_errors": ["Against 27 measured bands of groups on oxides and nitrides, mostly as powders or films, r²SCAN+rVV10's wavenumbers (with anharmonicity for stretches of H, and otherwise harmonic) are a median 1.5% off, or 27 cm⁻¹, with 11 too high. 25 are within 6%, and the worst is 9% off. Of 24 differences of 20 cm⁻¹ or more between like bands, 19 have the right sign, and their median error is 60%. 2 more measured bands couldn't be matched with a calculated one. 1 hadn't finished, and couldn't turn the verdict. That missed our marks, which were a median of 2.5%, nine in ten within 6%, four signs in five, and differences to 50%.", "Intensities weren't checked on surfaces. In 21 measured bands of 8 small gases, r²SCAN+rVV10's are a median 18% off, and lie between 0.7 and 1.6 times the measured ones, which are themselves unsure by 10 to 20%.", "On 10 structures, letting one more shell of atoms move moved the bands above 1200 cm⁻¹ by a median of under 0.1% (at most 0.9%), and moved or split the lower ones by a median 0.7% (at most 7.4%). The former's intensities of over 10 km/mol changed by a median of under 1% (at most 87%).", "On 10 structures, a cutoff of 800 eV with finer grids (or on a metal a finer k-mesh and semicore shells) moved the bands above 1200 cm⁻¹ by a median 0.4% (at most 0.9%), and moved or split the lower ones by a median 0.2% (at most 2.1%). The former's intensities of over 10 km/mol changed by a median 3% (at most 25%).", "Wavenumbers are unscaled, and are for this one structure at rest, with its periodic images moving in phase. Overtones, Fermi resonances, line widths, temperature, other conformers and sites, and coupling to groups that are held are all left out."], "before_the_step": {"moving_atoms": "Si₃H₃O₃", "modes_given": "9 of 27", "bands": [{"assignment": "O–H stretch of weakly hydrogen-bonded OH on Si", "at": "O105 O106", "modes": 2, "harmonic_per_cm": {"r²SCAN+rVV10": 3773, "rev-vdW-DF2": 3622, "PBEsol": 3588}, "with_anharmonicity_per_cm": 3582, "harmonic_with_D_per_cm": 2747, "normal_intensity_km_per_mol": {"r²SCAN+rVV10": 8.9, "rev-vdW-DF2": 6.0, "PBEsol": 3.4}, "bond_Å": {"r²SCAN+rVV10": 0.964, "rev-vdW-DF2": 0.976, "PBEsol": 0.979}, "force_constant_eV_per_Å2": 48.9, "hydrogen_bond": "2.55 Å from H to O"}, {"assignment": "O–H stretch of weakly hydrogen-bonded OH on Si", "at": "O98", "modes": 1, "harmonic_per_cm": {"r²SCAN+rVV10": 3697, "rev-vdW-DF2": 3540, "PBEsol": 3493}, "with_anharmonicity_per_cm": 3500, "harmonic_with_D_per_cm": 2693, "bond_Å": {"r²SCAN+rVV10": 0.968, "rev-vdW-DF2": 0.981, "PBEsol": 0.984}, "force_constant_eV_per_Å2": 47.1, "hydrogen_bond": "2.30 Å from H to O"}, {"assignment": "bend of OH on Si", "at": "O98", "share_percent": 61, "mixed_with": "Si–O stretch of OH on Si (21%); motion of the slab's own bonds (17%)", "modes": 1, "harmonic_per_cm": {"r²SCAN+rVV10": 983, "rev-vdW-DF2": 976, "PBEsol": 991}}, {"assignment": "Si–O stretch of OH on Si", "at": "O98 O105 O106", "share_percent": 51, "mixed_with": "bend of OH on Si (29%); motion of the slab's own bonds (20%)", "modes": 5, "harmonic_per_cm": {"r²SCAN+rVV10": 915, "rev-vdW-DF2": 894, "PBEsol": 905}, "range_per_cm": [891, 957], "harmonic_with_D_per_cm": 873, "bond_Å": {"r²SCAN+rVV10": 1.63, "rev-vdW-DF2": 1.644, "PBEsol": 1.641}, "force_constant_eV_per_Å2": 26.4}], "strongest_left_out_for_their_coupling": ["torsion of OH on Si"], "agreement": "rev-vdW-DF2's wavenumbers lie a mean 2.8% below r²SCAN+rVV10's, and it agrees on the order of 2 of 2 pairs of bands 20 to 200 cm⁻¹ apart. PBEsol's wavenumbers lie a mean 2.7% below r²SCAN+rVV10's, and it agrees on the order of 2 of 2 pairs of bands 20 to 200 cm⁻¹ apart."}, "after_the_step": {"moving_atoms": "Si₄H₄O₃I", "modes_given": "14 of 36", "bands": [{"assignment": "O–H stretch of OH on Si", "at": "O98", "modes": 1, "harmonic_per_cm": {"r²SCAN+rVV10": 3839, "rev-vdW-DF2": 3708, "PBEsol": 3735}, "with_anharmonicity_per_cm": 3654, "harmonic_with_D_per_cm": 2796, "in_plane_intensity_km_per_mol": {"PBEsol": 1.8}, "bond_Å": {"r²SCAN+rVV10": 0.96, "rev-vdW-DF2": 0.971, "PBEsol": 0.97}, "force_constant_eV_per_Å2": 50.4}, {"assignment": "O–H stretch of weakly hydrogen-bonded OH on Si", "at": "O106", "modes": 1, "harmonic_per_cm": {"r²SCAN+rVV10": 3694, "rev-vdW-DF2": 3542, "PBEsol": 3508}, "with_anharmonicity_per_cm": 3490, "harmonic_with_D_per_cm": 2691, "bond_Å": {"r²SCAN+rVV10": 0.967, "rev-vdW-DF2": 0.979, "PBEsol": 0.982}, "force_constant_eV_per_Å2": 46.8, "hydrogen_bond": "2.83 Å from H to I"}, {"assignment": "antisymmetric Si–H stretch of SiH₂ on I and O", "at": "Si113", "modes": 1, "harmonic_per_cm": {"r²SCAN+rVV10": 2279, "rev-vdW-DF2": 2209, "PBEsol": 2203}, "with_anharmonicity_per_cm": 2201, "harmonic_with_D_per_cm": 1650, "normal_intensity_km_per_mol": {"r²SCAN+rVV10": 11, "rev-vdW-DF2": 10, "PBEsol": 10}, "in_plane_intensity_km_per_mol": {"PBEsol": 66}, "bond_Å": {"r²SCAN+rVV10": 1.472, "rev-vdW-DF2": 1.483, "PBEsol": 1.488}, "force_constant_eV_per_Å2": 17.8}, {"assignment": "symmetric Si–H stretch of SiH₂ on I and O", "at": "Si113", "modes": 1, "harmonic_per_cm": {"r²SCAN+rVV10": 2265, "rev-vdW-DF2": 2191, "PBEsol": 2186}, "with_anharmonicity_per_cm": 2187, "harmonic_with_D_per_cm": 1619, "normal_intensity_km_per_mol": {"r²SCAN+rVV10": 6.2, "rev-vdW-DF2": 5.5, "PBEsol": 4.7}, "in_plane_intensity_km_per_mol": {"PBEsol": 50}, "bond_Å": {"r²SCAN+rVV10": 1.472, "rev-vdW-DF2": 1.483, "PBEsol": 1.488}, "force_constant_eV_per_Å2": 17.8}, {"assignment": "antisymmetric Si–O stretch of O on two Si", "at": "O105", "modes": 1, "harmonic_per_cm": {"r²SCAN+rVV10": 1172, "rev-vdW-DF2": 1131, "PBEsol": 1140}, "harmonic_with_D_per_cm": 1167, "bond_Å": {"r²SCAN+rVV10": 1.611, "rev-vdW-DF2": 1.624, "PBEsol": 1.621}, "force_constant_eV_per_Å2": 27.9}, {"assignment": "scissor of SiH₂ on I and O", "at": "Si113", "modes": 1, "harmonic_per_cm": {"r²SCAN+rVV10": 970, "rev-vdW-DF2": 931, "PBEsol": 910}}, {"assignment": "Si–O stretch of OH on Si", "at": "O98 O106", "share_percent": 69, "mixed_with": "motion of the slab's own bonds (20%)", "modes": 2, "harmonic_per_cm": {"r²SCAN+rVV10": 949, "rev-vdW-DF2": 922, "PBEsol": 930}, "range_per_cm": [942, 962], "by_field_per_cm": {"normal": 947, "in_plane": 952}, "harmonic_with_D_per_cm": 925, "bond_Å": {"r²SCAN+rVV10": 1.626, "rev-vdW-DF2": 1.64, "PBEsol": 1.635}, "force_constant_eV_per_Å2": 26.9}, {"assignment": "bend of OH on Si", "at": "O106", "share_percent": 44, "mixed_with": "Si–O stretch of OH on Si (30%)", "modes": 1, "harmonic_per_cm": {"r²SCAN+rVV10": 907, "rev-vdW-DF2": 884, "PBEsol": 890}}, {"assignment": "wag of SiH₂ on I and O", "at": "Si113", "share_percent": 58, "mixed_with": "bend of OH on Si (18%)", "modes": 1, "harmonic_per_cm": {"r²SCAN+rVV10": 866, "rev-vdW-DF2": 834, "PBEsol": 826}}, {"assignment": "bend of OH on Si", "at": "O98", "share_percent": 58, "mixed_with": "motion of the slab's own bonds (21%)", "coupling_percent": 7, "modes": 1, "harmonic_per_cm": {"r²SCAN+rVV10": 840, "rev-vdW-DF2": 819, "PBEsol": 808}}, {"assignment": "twist of SiH₂ on I and O", "at": "Si113", "share_percent": 61, "mixed_with": "rock of SiH₂ on I and O (17%)", "modes": 1, "harmonic_per_cm": {"r²SCAN+rVV10": 735, "rev-vdW-DF2": 700, "PBEsol": 690}, "harmonic_with_D_per_cm": 546}, {"assignment": "rock of SiH₂ on I and O", "at": "Si113", "share_percent": 61, "mixed_with": "twist of SiH₂ on I and O (21%); skeletal bend at SiH₂ on I and O (16%)", "modes": 1, "harmonic_per_cm": {"r²SCAN+rVV10": 592, "rev-vdW-DF2": 558, "PBEsol": 547}, "harmonic_with_D_per_cm": 440}, {"assignment": "Si–I stretch of I on Si", "at": "I116", "share_percent": 68, "mixed_with": "skeletal bend at SiH₂ on I and O (23%)", "coupling_percent": 19, "modes": 1, "harmonic_per_cm": {"r²SCAN+rVV10": 355, "rev-vdW-DF2": 340, "PBEsol": 348}, "harmonic_with_D_per_cm": 345, "bond_Å": {"r²SCAN+rVV10": 2.47, "rev-vdW-DF2": 2.487, "PBEsol": 2.47}, "force_constant_eV_per_Å2": 8.1}], "strongest_left_out_for_their_coupling": ["torsion of OH on Si"], "agreement": "rev-vdW-DF2's wavenumbers lie a mean 3.7% below r²SCAN+rVV10's, and it agrees on the order of 15 of 15 pairs of bands 20 to 200 cm⁻¹ apart. PBEsol's wavenumbers lie a mean 4.0% below r²SCAN+rVV10's, and it agrees on the order of 14 of 15 pairs of bands 20 to 200 cm⁻¹ apart."}, "difference_spectrum": {"about": "r²SCAN+rVV10's harmonic spectrum of the moving groups alone, after the step less before, for a field along the normal, with Gaussian lines 20 cm⁻¹ wide at half height. These are its largest peaks above 1050 cm⁻¹ that come from the bands given, each as the km/mol of one line of the same height. A band that only shifts makes a loss beside a gain, though one of the two can be too low or too weak to be listed. Gases aren't included. Nor are any groups that were held, whose intensities can change by as much or more, as an adsorbate screens or turns them.", "peaks": [{"per_cm": 3839, "mostly": "O–H stretch of OH on Si"}, {"per_cm": 3773, "loss": 8.9, "mostly": "O–H stretch of weakly hydrogen-bonded OH on Si"}, {"per_cm": 3693, "mostly": "O–H stretch of weakly hydrogen-bonded OH on Si"}, {"per_cm": 2277, "gain": 12, "mostly": "antisymmetric Si–H stretch of SiH₂ on I and O"}, {"per_cm": 1172, "mostly": "antisymmetric Si–O stretch of O on two Si"}], "held_groups": "By PBEsol's forces in fields of ±0.1 V/Å, and with each bond as a local mode, the held bonds' stretches' summed normal intensity goes from 35 to 36 km/mol for 5 O–H."}, "run_times": ["r²SCAN+rVV10 relaxation in VASP, after a rough warm-up in PBEsol, 2 runs (112 to 115 atoms): 509 to 963 s each on 32 vCPUs (AMD EPYC).", "r²SCAN+rVV10 force constants and dipole derivatives by finite differences in VASP, after a rough warm-up in PBEsol, 7 runs (112 to 115 atoms): 931 to 8,539 s each on 32 vCPUs (AMD EPYC, Intel Xeon).", "rev-vdW-DF2 relaxation in VASP, after a rough warm-up in PBEsol, 2 runs (112 to 115 atoms): 1,349 to 1,421 s each on 16 vCPUs (AMD EPYC).", "rev-vdW-DF2 force constants and dipole derivatives by finite differences in VASP, after a rough warm-up in PBEsol, 6 runs (112 to 115 atoms): 891 to 8,640 s each on 16 vCPUs (AMD EPYC).", "PBEsol relaxation in VASP, after a rough warm-up in PBEsol, 2 runs (112 to 115 atoms): 649 to 804 s each on 16 vCPUs (AMD EPYC).", "PBEsol force constants and dipole derivatives by finite differences in VASP, after a rough warm-up in PBEsol, 6 runs (112 to 115 atoms): 567 to 3,566 s each on 16 vCPUs (AMD EPYC, Intel Xeon).", "PBEsol Born charges by perturbation theory in VASP, after a rough warm-up in PBEsol, 2 runs (112 to 115 atoms): 1,940 to 2,656 s each on 16 vCPUs (Intel Xeon).", "PBEsol forces in two fields along the normal in VASP, after a rough warm-up in PBEsol, 2 runs (112 to 115 atoms): 276 to 302 s each on 16 vCPUs (AMD EPYC)."]}